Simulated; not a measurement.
{"material": "PtSSe (Se–Pt–S from the bottom) on PtSSe (S–Pt–Se from the bottom), antiparallel", "series": ["One layer on PtSSe (S–Pt–Se from the bottom), antiparallel, on a common lattice: the upper layer changes", "PtSSe (Se–Pt–S from the bottom) on one layer, antiparallel, on a common lattice: the lower layer changes", "Bilayers of one compound, octahedral (T), in which one layer is the mirror image of the other: the compound changes"], "method": "Plane-wave PAW DFT in VASP, with static nuclei and a dipole correction, for a free-standing stack. It's relaxed in r²SCAN+rVV10 at 400 eV and 12×12 k-points, and again in each of rev-vdW-DF2, optB86b-vdW and LDA, on that method's own lattice. The lattice is the lone layer's. HSE06-D3(BJ) gives single points on the r²SCAN+rVV10 structures, at 350 eV and 9×9 k-points. Levels are generalised Kohn–Sham ones, on the mesh and the lines of symmetry, or for HSE06 on its mesh and at the main method's edges and valleys. Spin–orbit coupling is left out unless it's named, and starts with spin were tried in r²SCAN+rVV10. Each layer's type of structure is assumed, and it may never have been made in that form. The whole upper layer is shifted along the cell's long diagonal, and at each shift only its mean place in the plane is held. Each stacking keeps its symmetry, which in the hollows is threefold. Barriers and stresses are read from a Fourier series through those energies and slopes. Real bilayers switch by moving their walls, so the barrier gives no coercive field. The FFT grids are set by hand, so that compared runs share them, and VASP warns wherever one is under its accurate size.", "definitions": "In the eclipsed stacking the facing anions lie over each other, and the hollow ones are a third and two thirds of the cell's long diagonal from it. A stacking's letters are its planes' sites from the bottom, with capitals for the anions and a space between layers. Two layers are parallel if the sites run the same way from the first plane of each to its second. The binding energy is against the layers alone on the same lattice, per area of one interface, and a spacing is between the facing planes of atoms. The potential's step is the electrostatic potential in the vacuum above less that below, and so is positive where the dipole points up. An electron's vacuum level is that much higher below than above. The polarisation is the dipole per area, which is ε₀ times the step. The moved electrons are those that cross the middle of a gap as the layers are put together.", "known_errors": ["Against measurements, r²SCAN+rVV10's mean absolute error, as a share of their mean, is 16% for the steps of BN's and four dichalcogenides' parallel stacks of 2 to 6 layers (chiefly Wang et al., arXiv:2108.07659, and Cao et al., arXiv:2407.20303; 14 values, mostly too low; 18% in changes between like cases, with 13 of 16 the right way; mark met); 2.8% for a BN bilayer's steps up to 1.7 GPa (arXiv:2609.30491; 5 values, mostly too high; 13% in changes between like cases, with 10 of 10 the right way; mark met); 6% for the splittings at K between the layers of WSe₂ (2 values; 36% in changes between like cases, with 1 of 1 the right way; mark met); 7% for bilayers' shear modes (10 values, mostly too low; 29% in changes between like cases, with 4 of 4 the right way; mark met); 6% for their breathing modes (7 values, mostly too low; 48% in changes between like cases, with 5 of 5 the right way; mark met); 51% for a shear wall's width in WS₂ (Weston et al., arXiv:1911.12664, who don't define it; 1 value, too high; mark missed); 0.3% for hexagonal layers' lattice constants, against their bulk crystals' (11 values, mostly too high; 2.2% in changes between like cases, with 53 of 53 the right way; mark met); 1.6% for the distances between layers' middles, against their bulk crystals' (13 values, mostly too high; 3.4% in changes between like cases, with 67 of 67 the right way; mark met). The marks are our own, and were set beforehand.", "Barriers and binding energies weren't checked against measurements. In an early sample of these bilayers, the bridge's energy differs from the RPA's by 6% (40 cases, and 30% at worst) in r²SCAN+rVV10, and by 77% (40 cases, mostly above, and 124% at worst) in HSE06-D3(BJ). Neither the RPA nor HSE06-D3(BJ) has its own spacings, on which that energy depends steeply.", "The LDA has no long-range dispersion. Its binding energies in an early sample of bilayers differ from r²SCAN+rVV10's by 34% (144 cases, mostly below, and 50% at worst).", "In an early sample, Quantum ESPRESSO differs from VASP by 7% (47 cases, mostly below, and at worst −9.9 against +1.9 mV) in the step, and 11% (56 cases, mostly below, and 18% at worst) in the bridge's energy. Each such percentage is the sum of the differences' sizes over the sum of the values'. A later case can differ by more than the sample's worst.", "A Janus layer's own step differs between the codes through Quantum ESPRESSO's potentials, which were made for PBE. In one MoSSe layer its step is 11% under VASP's with PseudoDojo's and 5% over with SG15's, while harder potentials move VASP's by under 2%.", "Band edges and gaps weren't checked against measurements. These methods' gaps, HSE06's included, are usually under a free layer's quasiparticle gap."], "layers_from_the_bottom": [{"layer": "PtSSe (S–Pt–Se from the bottom)", "structure": "octahedral (T)", "r²SCAN+rVV10": {"own_lattice_constant_A": 3.607, "strain_percent": 0.0, "size_of_its_own_step_V": 0.737}}, {"layer": "PtSSe (Se–Pt–S from the bottom)", "structure": "octahedral (T)", "r²SCAN+rVV10": {"own_lattice_constant_A": 3.607, "strain_percent": 0.0, "size_of_its_own_step_V": 0.737}}], "symmetry": "The two hollow stackings are each other's mirror images, with the same energy and opposite dipoles. So only the first is listed, and the bridge and the eclipsed stacking have no vertical dipole.", "lattice_constant_A": {"r²SCAN+rVV10": 3.607, "rev-vdW-DF2": 3.628, "optB86b-vdW": 3.625, "LDA": 3.596}, "binding_energy_in_the_lower_hollow_meV_per_A2": {"r²SCAN+rVV10": 19.08, "LDA": 14.64}, "stackings": {"first hollow": {"sites": "AbC AcB", "spacing_A": {"r²SCAN+rVV10": 3.096, "rev-vdW-DF2": 2.937, "optB86b-vdW": 2.941, "LDA": 2.772}, "potential's_step_mV": {"r²SCAN+rVV10": 75.3, "rev-vdW-DF2": 83.9, "optB86b-vdW": 82.7, "LDA": 111.1, "HSE06-D3(BJ)": 77.1}, "upward_force_left_on_the_upper_layer_eV_per_A_per_cell": {"HSE06-D3(BJ)": -0.154}, "electrons_moved_up_1e12_per_cm2": {"r²SCAN+rVV10": [-2.42]}, "rise_of_the_mean_potential_at_the_atoms_between_the_layers_mV": {"r²SCAN+rVV10": 68.1, "rev-vdW-DF2": 73.8, "rev-vdW-DF2 with spin–orbit coupling": 77.6, "optB86b-vdW": 73.1, "LDA": 99.3, "HSE06": 70.9}, "shear_mode_of_rigid_layers_per_cm": {"r²SCAN+rVV10": 16.4, "optB86b-vdW": 18.1, "LDA": 20.8}, "breathing_mode_of_rigid_layers_per_cm": {"r²SCAN+rVV10": 25.4, "rev-vdW-DF2": 26.9, "optB86b-vdW": 26.8, "LDA": 30.0}, "gap_eV": {"r²SCAN+rVV10": 1.286, "rev-vdW-DF2": 0.926, "rev-vdW-DF2 with spin–orbit coupling": 0.88, "optB86b-vdW": 0.951, "LDA": 0.81, "HSE06": 1.728}, "valence_and_conduction_edges_against_the_vacuum_above_eV": {"r²SCAN+rVV10": [-6.329, -5.043], "rev-vdW-DF2": [-6.138, -5.212], "rev-vdW-DF2 with spin–orbit coupling": [-6.071, -5.19], "optB86b-vdW": [-6.103, -5.152], "LDA": [-5.962, -5.152], "HSE06": [-6.565, -4.836]}, "their_places": {"r²SCAN+rVV10": ["0.25 of the way from Γ to K, with 53% and 47% on the layers from the bottom", "0.50 of the way from Γ to M, with 45% and 55% on the layers from the bottom"], "rev-vdW-DF2 with spin–orbit coupling": ["0.25 of the way from Γ to K, with 56% and 44% on the layers from the bottom", "0.50 of the way from Γ to M, with 45% and 55% on the layers from the bottom"], "HSE06": ["0.23 of the way from Γ to K, with 52% and 48% on the layers from the bottom", "0.50 of the way from Γ to M, with 45% and 55% on the layers from the bottom"]}}, "bridge": {"sites": "midway between the hollows", "energy_over_the_first_hollow_meV_per_cell": {"r²SCAN+rVV10": 20.4, "LDA": 30.65, "HSE06-D3(BJ)": 38.78}, "spacing_A": {"r²SCAN+rVV10": 3.237, "LDA": 2.942}, "upward_force_left_on_the_upper_layer_eV_per_A_per_cell": {"HSE06-D3(BJ)": -0.142}}, "eclipsed": {"sites": "AbC CbA", "energy_over_the_first_hollow_meV_per_cell": {"r²SCAN+rVV10": 90.53, "LDA": 110.8, "HSE06-D3(BJ)": 177.38}, "spacing_A": {"r²SCAN+rVV10": 3.883, "rev-vdW-DF2": 3.792, "optB86b-vdW": 3.783, "LDA": 3.758}, "upward_force_left_on_the_upper_layer_eV_per_A_per_cell": {"HSE06-D3(BJ)": -0.106}}}, "sliding_between_the_hollows": {"change_in_the_step_from_the_first_to_the_second_mV": {"r²SCAN+rVV10": -150.6, "rev-vdW-DF2": -167.8, "optB86b-vdW": -165.4, "LDA": -222.3, "HSE06-D3(BJ)": -154.1}, "half_the_change_in_polarisation_pC_per_m": {"r²SCAN+rVV10": 0.667, "rev-vdW-DF2": 0.743, "optB86b-vdW": 0.732, "LDA": 0.984, "HSE06-D3(BJ)": 0.682}, "methods_agree_on_that_change's_sign": "yes", "barrier_from_the_lower_hollow_meV_per_cell": {"r²SCAN+rVV10": 20.4, "LDA": 30.65}, "barrier_from_the_lower_hollow_meV_per_A2": {"r²SCAN+rVV10": 1.811, "LDA": 2.736}, "largest_shear_stress_out_of_the_lower_hollow_MPa": {"r²SCAN+rVV10": 443.0, "LDA": 679.0}}, "lone_wall_between_opposite_domains": {"model": "These are worked out from each method's sliding curve and the layer's stiffness, by the continuum Frenkel–Kontorova model of two flat sheets that share the strain, and not from a cell with a wall in it. A shear wall runs along the slip, and a tensile one across it. The width is the slip over its steepest gradient.", "layer's_C11_and_C12_N_per_m": {"r²SCAN+rVV10": [86.8, 23.6], "rev-vdW-DF2": [76.7, 20.9], "optB86b-vdW": [77.1, 21.2], "LDA": [80.2, 21.8]}, "shear_wall's_energy_eV_per_nm": {"r²SCAN+rVV10": 0.836, "optB86b-vdW": 0.864, "LDA": 0.991}, "shear_wall's_width_nm": {"r²SCAN+rVV10": 3.44, "optB86b-vdW": 2.98, "LDA": 2.68}, "tensile_wall's_energy_eV_per_nm": {"r²SCAN+rVV10": 1.385, "optB86b-vdW": 1.434, "LDA": 1.642}, "tensile_wall's_width_nm": {"r²SCAN+rVV10": 5.7, "optB86b-vdW": 4.95, "LDA": 4.44}}, "r²SCAN+rVV10_along_the_long_diagonal": {"shift_from_the_eclipsed_stacking_A": [0.0, 1.041, 2.082, 2.603, 3.123], "energy_meV_per_cell": [90.53, 60.11, 0.0, 11.83, 20.4], "spacing_A": [3.883, 3.577, 3.096, 3.173, 3.237], "potential's_step_mV": [0.0, 10.9, 75.3, 47.9, 0.0]}, "r²SCAN+rVV10_structure_in_the_first_hollow": {"cell_A": [[3.1233, -1.8033, 0.0], [3.1233, 1.8033, 0.0], [0.0, 0.0, 23.0]], "fractional_positions": {"S": "0.0000 0.0000 0.3206; 0.3333 0.3333 0.6794", "Pt": "0.3333 0.3333 0.3741; 0.6667 0.6667 0.6260", "Se": "0.6667 0.6667 0.4326; 0.0000 0.0000 0.5673"}}, "run_times": ["r²SCAN+rVV10 relaxation in VASP, 7 runs (3 to 6 atoms): 78 to 255 s each on 8 vCPUs (AMD EPYC).", "r²SCAN+rVV10 relaxation in VASP, 4 runs (6 atoms): 194 to 345 s each on 16 vCPUs (AMD EPYC, Intel Xeon).", "r²SCAN+rVV10 single point and bands in VASP (6 atoms): 68 s on 16 vCPUs (AMD EPYC).", "r²SCAN+rVV10 single points in VASP (6 atoms): 628 s on 8 vCPUs (AMD EPYC).", "rev-vdW-DF2 relaxation in VASP, 9 runs (3 to 6 atoms): 50 to 513 s each on 8 vCPUs (AMD EPYC, Intel Xeon).", "rev-vdW-DF2 single point and bands in VASP (6 atoms): 96 s on 8 vCPUs (AMD EPYC).", "rev-vdW-DF2 single point and bands with spin–orbit coupling in VASP (6 atoms): 201 s on 16 vCPUs (AMD EPYC).", "rev-vdW-DF2 single points in VASP (6 atoms): 252 s on 8 vCPUs (AMD EPYC).", "optB86b-vdW relaxation in VASP, 9 runs (3 to 6 atoms): 41 to 456 s each on 8 vCPUs (AMD EPYC).", "optB86b-vdW single point and bands in VASP (6 atoms): 109 s on 8 vCPUs (AMD EPYC).", "optB86b-vdW single points in VASP (6 atoms): 509 s on 8 vCPUs (AMD EPYC).", "LDA relaxation in VASP, 9 runs (3 to 6 atoms): 28 to 239 s each on 8 vCPUs (AMD EPYC, Intel Xeon).", "LDA single point and bands in VASP (6 atoms): 82 s on 8 vCPUs (AMD EPYC).", "LDA single points in VASP (6 atoms): 190 s on 8 vCPUs (AMD EPYC).", "HSE06-D3(BJ) single point in VASP, 3 runs (6 atoms): 391 to 1,006 s each on 32 vCPUs (AMD EPYC, Intel Xeon).", "r²SCAN+rVV10 single points with spin in VASP (6 atoms): 250 s on 8 vCPUs (AMD EPYC).", "r²SCAN+rVV10 single points of the layers, together and alone, in VASP (6 atoms): 157 s on 8 vCPUs (AMD EPYC)."]}